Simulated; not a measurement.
{"formula": "Sr3Al2Ge2", "space_group": "Immm", "property": "Seebeck coefficient against doping and temperature", "of": {"carriers": "electrons"}, "method": {"name": "Boltzmann equation at a constant relaxation time, on HSE06's bands with spin–orbit coupling, as our own script fitted them to its levels and r²SCAN's", "program": "The DFT code and BoltzTraP2 26.3.1", "known_error": "In our tests on five undoped semimetals at 300 K, it had the wrong sign in two, and missed the measured coefficients by 8 to 79 μV/K, while it gave another, Fe₂VAl, a false gap of about 1 eV. In later tests with the DFT code on ScAs and WSi₂, whose bands overlap by over 1 eV, it had the right signs, and missed their small coefficients by up to 7 μV/K. Our only test on a doped crystal whose bands overlap by over 0.1 eV in r²SCAN was Cu₃SbSe₄, which is really a semiconductor, and there it missed measured coefficients by up to 370 μV/K. Our checks add no k-points between the lines that a note describes, so a value can occasionally be off by several times what they show, above all where many bands cross near an edge, as in a supercell."}, "notes": ["Each mass is that of one parabolic band with as many electrons and the same conductivity or Seebeck coefficient. Those are of the electrons alone, and count the undoped crystal's own among them. The Seebeck mass is null where no such band was found.", "The values without an axis are for grains of all orientations side by side.", "While one sign of carrier conducts, the coefficient depends on how the relaxation time changes with energy, and not on its length. The second set of values has scattering in proportion to the density of states, which in doped crystals missed measurements by more, nearly always falling short, and sometimes had the wrong sign. Among undoped semimetals it had the measured sign in CoSi, NbP, NbAs, TaAs and ScAs, but on r²SCAN's bands not in Fe₂VAl.", "Doping only moves the Fermi level in the static crystal's bands, which is crude at 10²¹ per cm³. Phonon drag and polarons are left out, and whether the crystal can be so doped or so heated isn't calculated."], "caution": "Some of these results are doubtful; see the notes after them.", "structure": {"cell": {"a": 4.234, "b": 4.87, "c": 19.234}, "sites": [["Sr", "2a", 0, 0, 0], ["Sr", "4j", 0.5, 0, 0.1844], ["Al", "4i", 0, 0, 0.4336], ["Ge", "4j", 0.5, 0, 0.3595]], "relaxed_in": "r²SCAN", "starting_structure": "a calculated one from the Materials Project"}, "values": {"net_doping_per_cm3": [1e+18, 1e+19, 1e+20, 1e+21], "seebeck_coefficient_microvolt_per_K": {"300 K": [-1, -1, -1, 1], "600 K": [-3, -3, -3, -1], "900 K": [-6, -6, -6, -4]}, "seebeck_coefficient_with_scattering_by_density_of_states_microvolt_per_K": {"300 K": [-14, -14, -13, 1], "600 K": [-9, -9, -10, 0], "900 K": [-3, -3, -3, 3]}, "seebeck_coefficient_by_axis_microvolt_per_K": {"a": {"300 K": [-8, -8, -7, -3], "600 K": [-15, -15, -14, -8], "900 K": [-21, -21, -20, -15]}, "b": {"300 K": [7, 7, 7, 6], "600 K": [12, 12, 12, 12], "900 K": [14, 14, 14, 15]}, "c": {"300 K": [-10, -10, -9, -6], "600 K": [-23, -23, -21, -18], "900 K": [-39, -39, -38, -41]}}, "conductivity_over_relaxation_time_1e18_per_ohm_m_s": {"300 K": [130, 130, 130, 130], "600 K": [120, 120, 120, 130], "900 K": [120, 120, 120, 130]}, "conductivity_over_relaxation_time_by_axis_1e18_per_ohm_m_s": {"a": {"300 K": [200, 200, 200, 210], "600 K": [190, 190, 200, 210], "900 K": [190, 190, 190, 210]}, "b": {"300 K": [170, 170, 170, 150], "600 K": [170, 170, 170, 150], "900 K": [170, 170, 170, 150]}, "c": {"300 K": [12, 12, 12, 13], "600 K": [12, 12, 12, 14], "900 K": [12, 12, 12, 14]}}, "undoped_seebeck_coefficient_microvolt_per_K": {"300 K": -1, "600 K": -3, "900 K": -6}, "undoped_seebeck_coefficient_with_scattering_by_density_of_states_microvolt_per_K": {"300 K": -14, "600 K": -9, "900 K": -3}, "undoped_seebeck_coefficient_by_axis_microvolt_per_K": {"a": {"300 K": -8, "600 K": -15, "900 K": -21}, "b": {"300 K": 7, "600 K": 12, "900 K": 14}, "c": {"300 K": -10, "600 K": -23, "900 K": -39}}, "undoped_conductivity_over_relaxation_time_1e18_per_ohm_m_s": {"300 K": 130, "600 K": 120, "900 K": 120}, "undoped_conductivity_over_relaxation_time_by_axis_1e18_per_ohm_m_s": {"a": {"300 K": 200, "600 K": 190, "900 K": 190}, "b": {"300 K": 170, "600 K": 170, "900 K": 170}, "c": {"300 K": 12, "600 K": 12, "900 K": 12}}, "undoped_carriers_of_each_sign_per_cm3": {"300 K": 2.1e+21, "600 K": 2.1e+21, "900 K": 2.1e+21}, "fermi_level_above_the_conduction_band_bottom_eV": {"300 K": [0.76, 0.76, 0.77, 0.89], "600 K": [0.76, 0.76, 0.77, 0.89], "900 K": [0.76, 0.76, 0.77, 0.89]}, "conductivity_mass_in_electron_masses": {"300 K": [1.1, 1.1, 1.1, 1.3], "600 K": [1.1, 1.1, 1.1, 1.3], "900 K": [1.1, 1.1, 1.1, 1.3]}, "seebeck_mass_in_electron_masses": {"300 K": [0.43, 0.43, 0.4, null], "600 K": [0.45, 0.45, 0.43, 0.27], "900 K": [0.48, 0.48, 0.47, 0.42]}, "highest_power_factor_over_relaxation_time_1e10_W_per_m_K2_s": {"300 K": 0.021, "600 K": 0.14, "900 K": 0.45}, "doping_at_that_power_factor_per_cm3": {"300 K": 1e+17, "600 K": 1e+17, "900 K": 1e+17}, "seebeck_coefficient_at_that_power_factor_microvolt_per_K": {"300 K": -1, "600 K": -3, "900 K": -6}, "overlap_of_these_bands_eV": 1.59}, "ground_state": {"method": "r²SCAN", "program": "dft", "energy_above_hull_meV_per_atom": 0, "magnetic_order": "none"}, "notes_on_the_results": {"notes": ["The bands are r²SCAN's, corrected by a fit to HSE06's own levels at 52 k-points. Near the edges the fit misses a point that is left out of it by about 6 meV, on average.", "The bands have an overlap of 1.59 eV, against an overlap of 1.44 eV in r²SCAN with spin–orbit coupling. A narrow gap or an overlap can change much with the method, and these results with it.", "Within 0.3 eV of their bottom, the conduction bands have minima at the zone-boundary point k = (0.5, 0.5, 0.5) (2 valleys). Here k is in the reciprocal axes of the conventional cell. Valleys with a barrier of under 15 meV between them count as one. Where two bands cross, the interpolation can make the crossing look like a valley.", "The sums count the calculated bands' states within 1.2 eV of the band edges, with BoltzTraP2's limit on the Fermi function's argument (fd._FD_XMAX) set to 60. For the second set, our script finds the mean squared velocity at each energy in bins of 0.005 meV, on up to eight randomly shifted k-meshes.", "BoltzTraP2 interpolated the bands from 2,163 k-points that symmetry leaves distinct, and misses further points in and around the overlap by about 1 meV. The crystal's lattice planes lie up to 9.6 Å apart, so each k-point near a band edge was put on a line of 16 across the zone, at right angles to those planes. As a check, the sums were repeated with lines of half as many, and with a Fourier series that is smoother from one line to the next, and on a coarser mesh of the interpolated bands, each time with other random shifts. That changes the given tables of Seebeck coefficients and conductivities by 1% or less, with a coefficient's size taken as at least 86 μV/K and at most 500.", "If the real crystal has a gap, even HSE06 may leave it too narrow or closed, since the structure was relaxed without one, which can move the bonds that set it.", "The undoped crystal's own electrons and holes change the coefficient by 10 μV/K or more up to 10²¹ per cm³ at 300 K, up to 10²¹ at 600 K and up to 10²¹ at 900 K, and the second set's often at heavier doping and lower temperature too. Those values, of which some even have their sign reversed, hang on the overlap, and on giving electrons and holes the same relaxation time.", "The undoped values hang on the overlap, and the coefficient above all on the assumption that electrons and holes have the same relaxation time.", "The highest power factor is sought among the dopings of 10¹⁷ to 10²¹ per cm³ that give the coefficient the carriers' own sign, and leave the Fermi level within 0.5 eV of the overlap. At 300, 600 and 900 K it is still rising at one of those limits. At 300, 600 and 900 K its coefficient is under 100 μV/K in size, so the carriers' own conduction of heat would leave a poor thermoelectric."]}, "run_times": {"this_property": ["r²SCAN+SOC single point with band energies, 19 runs (7 atoms, 320 k-points): from 14 s (bands at 27 k-points) to 77 s (bands at 173 k-points) on 16 vCPUs, summing to 14 min.", "Gaussian-process model of a hybrid's correction to the bands, 3 runs: 1 to 2 s each on 4 vCPUs (Intel Xeon), summing to 4 s.", "HSE06+SOC single point with band energies, 2 runs (7 atoms, 35 k-points, light settings): 6.5 min (bands at 18 k-points) and 8.3 min (bands at 22 k-points) on 16 vCPUs (AMD EPYC).", "BoltzTraP2, band interpolation and Boltzmann transport, 2 runs (7 atoms, 11 bands, 2,163 irreducible k-points): 2.8 to 2.9 min each on 16 vCPUs (AMD EPYC).", "BoltzTraP2, band interpolation and Boltzmann transport, 2 runs (7 atoms, 11 bands): 71 s (2,163 irreducible k-points) and 1.8 min (1,674 irreducible k-points) on 4 vCPUs (AMD EPYC).", "BoltzTraP2, band interpolation and search for valleys (7 atoms, 11 bands, 789 irreducible k-points): 39 s on 4 vCPUs (AMD EPYC).", "Together these used 9.4 vCPU-hours."]}}